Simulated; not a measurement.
{"formula": "Ag3MnSc3S8", "space_group": "R-3m", "property": "surface energy and band edges", "of": {"face": "(0 0 0 1)", "termination": "half a plane of Ag, with 4 S at 1.84 Å beneath it as cut"}, "method": {"name": "r²SCAN on a slab, with HSE06 for the band edges that are marked so", "program": "dft", "known_error": "Magnets with a gap are untested, and on ten faces of other crystals ionisation energies were on average 0.8 eV too low in r²SCAN and 0.4 eV off in HSE06, and up to 1.7 and 1.1 too low."}, "notes": ["The slab was started in the crystal's magnetic order, and no other was tried at the face.", "The band edges are the crystal's own, and leave out the face's states in the gap.", "The moments are sizes, for each element's outermost atoms, however deep those lie. Each is within a sphere whose radius is about 0.4 of its atom's shortest bond, so a change in that bond at the face changes the value by that alone.", "The cut leaves half of one plane on each side, and a face that ends in a whole plane can have very different values.", "The cut breaks 19.2 Ag–S (2.76 to 2.78 Å) bonds per nm², for the two new faces together.", "The slab's atoms weren't shaken in DFT, so any distortion that orders the orbitals at the face may have been missed. In our tests with a U on six faces whose ions have a choice of orbitals, shaking lowered two surface energies, by 12 and 23%.", "The slab is bare and stoichiometric. A learned potential (PET-OMat) chose its cut and starting positions, from which r²SCAN relaxed it, with its middle held. A reconstruction may have been missed.", "The remaining notes are on the crystal's structure and ground state.", "r²SCAN can choose the wrong magnetic order, or give one to a crystal that really has none."], "caution": "Some of these results are doubtful; see the notes after them.", "structure": {"cell": {"a": 7.359, "c": 19.335}, "sites": [["Ag", "9d", 0.5, 0, 0.5], ["Mn", "3a", 0, 0, 0], ["Sc", "9e", 0.5, 0, 0], ["S", "6c", 0, 0, 0.2596], ["S", "18h", 0.1547, 0.8453, 0.071]], "relaxed_in": "r²SCAN", "starting_structure": "a calculated one from the Alexandria database", "slab": {"atoms": 120, "thickness_A": 25.8, "surface_cell": {"a": 7.36, "b": 12.75, "gamma": 90.0}}}, "values": {"surface_energy_J_per_m2": null, "ionisation_energy_eV": 4.53, "electron_affinity_eV": 4.18, "ionisation_energy_hse06_eV": 4.84, "electron_affinity_hse06_eV": 4.11, "gap_at_face_eV": 0.23, "empty_surface_states_below_conduction_bottom_eV": 0.12, "tensile_surface_stress_averaged_over_directions_N_per_m": -0.5, "outer_atoms_move_out_from_slab_middle_A": {"Ag": -0.53}, "moment_within_spheres_of_topmost_atoms_μB": {"Mn": 3.12}, "their_moment_within_spheres_in_the_crystal_μB": {"Mn": 3.16}}, "ground_state": {"method": "r²SCAN", "program": "dft", "energy_above_hull_meV_per_atom": 54, "magnetic_order": "antiferromagnetic"}, "notes_on_the_results": {"notes": ["Relaxed in a learned potential, the crystal would itself distort in this face's cell. That may have lowered the surface energy by up to 0.11 J/m², so it isn't given as a value. The slab's free planes may have distorted too, so its other values are less sure.", "The remaining notes are on the crystal's structure and ground state.", "Without a U, the gap in r²SCAN of a compound with moments on an open d shell can be several times too narrow."]}, "run_times": {"this_property": ["The learned potential PET-OMat, first guess at the structure, which DFT may not use (30 atoms): 9 s on 4 vCPUs (AMD EPYC).", "The learned potential PET-OMat, screening and relaxations of candidate slabs, 5 runs: from 11 s (at most 96 atoms) to 10 min (at most 96 atoms, 7 faces) on 16 vCPUs (AMD EPYC), summing to 29 min.", "r²SCAN single point, 6 runs (spin-polarised, cell with vacuum): from 7.3 min (150 atoms, 15 k-points) to 52 min (240 atoms, 15 k-points) on 32 vCPUs, summing to 3.1 h.", "r²SCAN single point, 17 runs (spin-polarised): from 53 s (30 atoms, 56 k-points) to 15 min (90 atoms, 32 k-points, cell with vacuum) on 16 vCPUs, summing to 74 min.", "r²SCAN relaxation in a fixed cell, 3 runs (spin-polarised, cell with vacuum): from 8.1 min (150 atoms, 6 k-points, 5 steps) to 38 min (240 atoms, 6 k-points, 8 steps) on 32 vCPUs (Intel Xeon), summing to 57 min.", "r²SCAN relaxation in a fixed cell, 7 runs (spin-polarised, cell with vacuum): from 63 s (60 atoms, 6 k-points, 5 steps) to 9.1 min (90 atoms, 6 k-points, 9 steps) on 16 vCPUs, summing to 31 min.", "r²SCAN single point with band energies (240 atoms, 15 k-points, bands at 10 k-points, spin-polarised, cell with vacuum): 58 min on 32 vCPUs (Intel Xeon).", "r²SCAN single point with band energies, 4 runs (spin-polarised): from 18 s (30 atoms, 32 k-points, bands at 1 k-point) to 20 min (120 atoms, 12 k-points, bands at 17 k-points, cell with vacuum) on 16 vCPUs, summing to 40 min.", "r²SCAN single point with band energies (30 atoms, 16 k-points, bands at 1 k-point, spin-polarised): 40 s on 4 vCPUs (Intel Xeon).", "HSE06 single point with band energies, 2 runs (30 atoms, 16 k-points, bands at 2 k-points, spin-polarised): 45 s to 1.8 min each on 32 vCPUs.", "PBEsol+U single point, 6 runs (30 atoms, 4 k-points, spin-polarised): 12 to 20 s each on 4 vCPUs (AMD EPYC), summing to 1.7 min.", "PBEsol+U search for the lowest filling of the orbitals (30 atoms, 4 k-points, spin-polarised, light settings): 28 s on 4 vCPUs (AMD EPYC).", "HSE06 single point, 3 runs (60 atoms, 6 k-points, spin-polarised, cell with vacuum): 21 to 28 min each on 16 vCPUs (Intel Xeon), summing to 73 min.", "Together these used 228 vCPU-hours.", "These runs were for 5 cuts of its faces together."]}}